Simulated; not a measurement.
{"formula": "Ca2LaZn9", "space_group": "R-3m", "property": "plasma frequency and Fermi velocity", "method": {"name": "r²SCAN", "program": "The DFT code and BoltzTraP2 26.3.1", "known_error": "In our tests on 28 metals, its plasma frequencies missed the measured ones by 13% in the median and were mostly too high, most of all in the magnets Fe and FeSn, at 1.7 and 2.6 times the measured."}, "notes": ["BoltzTraP2 interpolated the bands from 663 irreducible k-points. The sums over the Fermi surface are at 300 K, without spin–orbit coupling. The plasma frequency is Drude's, unscreened. All electrons are taken to have one mean free path λ, which isn't calculated. Correlations that make electrons heavier are left out."], "structure": {"cell": {"a": 5.484, "c": 25.789}, "sites": [["Ca", "6c", 0, 0, 0.1437], ["La", "3a", 0, 0, 0], ["Zn", "3b", 0, 0, 0.5], ["Zn", "6c", 0, 0, 0.335], ["Zn", "18h", 0.164, 0.836, 0.2513]], "relaxed_in": "r²SCAN", "starting_structure": "a calculated one from the Alexandria database"}, "values": {"plasma_frequency_eV": 4.03, "rms_fermi_velocity_1e5_m_per_s": 5.26, "resistivity_times_mean_free_path_1e-16_ohm_m2": 17.1, "lowest_plasma_frequency_eV": 3.47, "highest_plasma_frequency_eV": 4.29, "resistivity_times_mean_free_path_along_best_axis_1e-16_ohm_m2": 15.8, "resistivity_times_mean_free_path_along_worst_axis_1e-16_ohm_m2": 20.3}, "ground_state": {"method": "r²SCAN", "program": "dft", "energy_above_hull_meV_per_atom": 18, "magnetic_order": "none"}, "notes_on_the_results": {"notes": ["The plasma frequency is 4.29 eV in the ab plane and 3.47 along c, with a root mean square of 4.03. On their own k-mesh, these sums have 0.42 states per eV and atom at the Fermi level.", "The resistivity times λ is 15.8 × 10⁻¹⁶ Ω m² in the ab plane and 20.3 along c, with a harmonic mean of 17.1."]}, "run_times": {"this_property": ["r²SCAN single point with band energies (12 atoms, 196 k-points, bands at 48 k-points): 20 s on 4 vCPUs (AMD EPYC).", "r²SCAN single point with band energies, 6 runs (12 atoms, 196 k-points): from 13 s (bands at 98 k-points) to 27 s (bands at 663 k-points) on 16 vCPUs (AMD EPYC), summing to 2.3 min.", "BoltzTraP2, band interpolation and Boltzmann transport, 4 runs (12 atoms): from 5 s (7 bands, 48 irreducible k-points) to 9 s (8 bands, 663 irreducible k-points) on 4 vCPUs (AMD EPYC), summing to 28 s.", "Together these used 39 vCPU-minutes."]}}